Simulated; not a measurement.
{"formula": "AgF", "space_group": "P6_3/mcm", "property": "orbital make-up of the electronic states", "method": {"name": "r²SCAN, with Löwdin's projections of the states", "program": "our DFT code", "known_error": "In our tests on 61 crystals, our DFT code and VASP agreed within 0.05 eV on a centre and 1 point on a share nine times in ten, but another choice of orbitals often changes a share by 10 to 60% of itself, and typically moves a centre by 0.1 eV, or by 0.3 for an early metal's d and 0.7 for a metal's p."}, "notes": ["Our DFT code projects the states on free atoms' orbitals, made orthogonal by Löwdin's method, and our own script averages over energy, so counts and shares are approximate.", "A shell's centre is the mean energy of the middle 80% of its filled states, over all its element's atoms, and its marks are the means around their 10% and 90% points. Its count includes its share of the bonds, so a formally empty shell has one too.", "What a shell has below the lowest energy that is counted, as in the 2s bands of N, O and F, is left out, so its count can be short.", "Energies are from the valence-band top, and states are counted down to −12 eV. A shell may have gaps between its marks, so its centre is a mean and needn't be a level. Weight in a distant band can pull a mark far out, and the centre too.", "The shares of the highest filled and the lowest empty state are means over any states that are degenerate with them. Those within 0.3 eV can differ, since a flatter band nearby can outweigh that state.", "The remaining notes are on the crystal's structure and ground state.", "r²SCAN puts Cu's and Ag's filled d levels too high, so such a compound's gap is typically 1 to 2 eV too narrow, and can close."], "caution": "Some of these results are doubtful; see the notes after them.", "structure": {"cell": {"a": 6.596, "c": 5.059}, "sites": [["Ag", "6g", 0.2574, 0, 0.25], ["F", "6g", 0.6097, 0, 0.25]], "relaxed_in": "r²SCAN", "starting_structure": "a calculated one from the Alexandria database"}, "values": {"filled_shells": {"Ag 4d": {"electrons_per_atom": 9.8, "centre_eV": -1.97, "lower_mark_eV": -4.1, "upper_mark_eV": -0.7}, "F 2p": {"electrons_per_atom": 5.7, "centre_eV": -3.72, "lower_mark_eV": -5.1, "upper_mark_eV": -1.0}}, "shares_within_0.3_eV_of_the_valence_band_top_percent": {"Ag 4d": 67, "F 2p": 31, "the rest": 2}, "shares_within_0.3_eV_of_the_conduction_band_bottom_percent": {"Ag 4d": 27, "F 2p": 20, "the rest": 53}, "shares_of_the_highest_filled_state_percent": {"Ag 4d": 65, "F 2p": 35, "the rest": 1}, "shares_of_the_lowest_empty_state_percent": {"Ag 4d": 29, "F 2p": 17, "the rest": 54}}, "ground_state": {"method": "r²SCAN", "program": "our DFT code", "energy_above_hull_meV_per_atom": 61, "magnetic_order": "none"}, "notes_on_the_results": {"notes": ["The rest of the states lies in shells that aren't named, such as most elements' outer s, or in no orbital, as between the atoms. At the conduction-band bottom it is so large that the named shells are a poor description. Most metals' empty p shells aren't projected on, so their neighbours' counts and shares take in part of that weight.", "The remaining notes are on the crystal's structure and ground state.", "The crystal lies 61 meV per atom above another structure of this formula, one from our own calculations in space group P6_3/mmc.", "Another structure of this formula, a measured one (COD 9008598) in space group Fm-3m, lies 41 meV per atom below the crystal."]}, "run_times": {"this_property": ["Our DFT code, r²SCAN single point with density of states (12 atoms, 150 k-points, 1,100-point k-mesh for the density of states): 13 s on 16 vCPUs (Intel Xeon)."]}}